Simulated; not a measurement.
{"property": "migration barrier of a dopant or an impurity", "host": "WSe2", "host_structure": "bulk 2H", "guest": "He", "defect": "interstitial He", "charge": 0, "unpaired_electrons": 0, "choice_of_charge": "Only this charge was tried. It needn't be the stable one at a given Fermi level.", "definition": "The highest point of the lowest path that was found on which the guest can travel without end in at least one direction, counted from the defect's lowest form (a form is a relaxed local minimum), at a fixed charge and spin. As for diffusion in equilibrium, the path needn't pass through that form, though a guest that starts there has to get out of it first. The guest may take a host atom's site while that atom stays beside it (within 3.3 Å for the lowest form, unless the path has a lower one, and about 4.7 Å on the way, or 0.3 Å more in the larger cell). It leaves out the energy to form the defect, and any trapping at others.", "method": "Plane-wave PAW DFT in our DFT code, on the host's measured lattice (Schutte et al., 1987, doi:10.1016/0022-4596(87)90057-0), with the supercell fixed and all atoms free, but for one far atom in each layer, whose two coordinates along the layer were fixed to keep the layers in register. Forms were relaxed from many starts and joined by climbing-image elastic bands, in r²SCAN at 420 eV, in 72 sites with one mean-value k-point. The search then went on from its low forms and hops in 192 sites with one mean-value k-point. In all it took 62 relaxations and 24 bands in r²SCAN. r²SCAN's barrier is from single points on the deciding structures, at 520 eV with 2×2×2 k-points. HSE06's adds to each of those the change from r²SCAN to HSE06 in the 72-site cell, where both relaxed the forms and the bands. HSE06 had no search of its own. The barrier has no spin polarisation. Single points at 420 eV, with the searches' k-points, then tested the lowest form and the highest saddle against r²SCAN's triplet and, if that lay under 2.5 eV above, against a start with opposite spins. Warnings about magnetism can come from those. There is no zero-point, thermal, spin–orbit or added dispersion term.", "known_errors": "Against measured barriers of interstitials, r²SCAN missed 13 in covalent semiconductors, mostly silicon, by 0.11 eV on average (at worst 0.75 too low); 5 of H, Li and He in TiO₂, SnO₂ and In₂O₃ by 0.42 eV on average (at worst 1.15 too low); and 10 loosely measured ones, most in nitrides, by 0.43 eV on average (at worst 1.15 too low). HSE06 did about as well. None was of a halogen or in HfO₂, ZrO₂ or Al₂O₃, and a measured barrier can include trapping or be along a harder direction. The search can miss a lower form or path. A second one, with other random starts and twice the effort, moved 3 of 97 barriers by over 0.1 eV. VASP, on the same structures, came within 0.02 eV of 18 r²SCAN barriers of closed-shell defects in hosts with a gap, on average, and 0.11 at worst.", "migration_barrier_eV": {"r2SCAN": 0.91, "HSE06": 0.83}, "r2SCAN_barrier_is_for_travel": "within the (0 0 1) plane", "directions": {"about": "These are r²SCAN's as relaxed, and those by extent count from form A. Directions and planes are in the conventional cell, and stand for their equivalents, which together may span more dimensions than one path does. All but the lowest had a lighter search, and so are upper bounds.", "r2SCAN_barriers_by_extent_of_travel_eV": {"within the (0 0 1) plane": 0.91}}, "path": {"about": "Structures and energies here are r²SCAN's as relaxed, before the final single points, and energies count from form A. A letter stands for all of a form's copies by symmetry, and a hop may be taken either way. Up to five of the lowest forms are listed, with those on the path. Other atoms than those named may lie well off their sites.", "forms": {"A": {"r2SCAN_energy_eV": 0.0, "is": "He between the sites. Nearest to the guest are 6 Se at 2.53 Å."}, "B": {"r2SCAN_energy_eV": 0.91, "is": "He between the sites. Nearest to the guest are 4 Se at 2.23 to 2.48 Å."}, "C": {"r2SCAN_energy_eV": 4.05, "is": "He between the sites. Nearest to the guest are 1 W at 1.70 Å."}, "D": {"r2SCAN_energy_eV": 4.26, "is": "He between the sites. Nearest to the guest are 1 W at 1.74 Å and 1 Se at 2.08 Å."}}, "hops": [{"hop": 1, "between": ["B", "A"], "largest_moves": "He by 2.0 Å", "r2SCAN_energies_along_it_eV": [0.91, 0.9, 0.64, 0.18, 0.0], "is_the_highest": true}], "a_sequence_of_hops_that_repeats": [1, 1], "at_the_highest_saddle": "Nearest to the guest are 4 Se at 2.23 to 2.48 Å."}, "r2SCAN_as_relaxed_by_sites_in_the_supercell_eV": {"72": 0.95, "192": 0.91, "72, for the larger cell's form and saddle": 0.95}, "structures": {"about": "The cells are the host's measured ones. The atoms are those within 4.5 Å of the guest, in Å from it, as r²SCAN relaxed them. The saddle needn't lie beside the lowest form.", "space_group": "P6_3/mmc (194)", "conventional_cell_ang": [[3.282, 0.0, 0.0], [-1.641, 2.842, 0.0], [0.0, 0.0, 12.96]], "supercell_ang": [[13.128, 0.0, 0.0], [-6.564, 11.369, 0.0], [0.0, 0.0, 25.92]], "lowest_form": ["He 0.00 0.00 0.00", "Se -1.67 -0.96 1.63", "Se 0.00 -1.93 -1.63", "Se 1.67 0.97 -1.63", "Se -1.67 0.97 -1.63", "Se 1.67 -0.96 1.63", "Se 0.00 1.93 1.63", "W 0.00 -1.90 3.28", "W 1.64 -0.95 -3.28", "W -1.64 0.95 3.28", "W -1.64 -0.95 -3.28", "W 0.00 1.90 -3.28", "W 1.65 0.95 3.28", "Se 0.00 -3.79 1.60", "Se -3.28 1.89 1.60", "Se -3.28 -1.89 -1.60", "Se 3.28 -1.89 -1.60", "Se 0.00 3.79 -1.60", "Se 3.28 1.89 1.60"], "highest_saddle": ["He 0.00 0.00 0.00", "Se -0.22 -0.14 -2.21", "Se -0.19 1.84 1.37", "Se 1.51 -1.09 1.36", "Se -1.82 -1.05 1.32", "W -0.17 -0.10 2.99", "Se 1.43 2.70 -2.02", "Se 3.07 -0.13 -2.02", "Se 3.09 1.78 1.30", "Se -1.81 2.71 -2.02", "Se 1.45 -2.94 -2.02", "Se -3.45 -0.13 -2.03", "Se -1.82 -2.94 -2.03", "Se -3.45 1.79 1.29", "Se -0.17 -3.89 1.29", "W -0.19 1.80 -3.75", "W 1.47 -1.08 -3.75", "W 1.47 2.75 2.99", "W 3.12 -0.11 2.98", "W -1.87 -1.09 -3.76", "W -1.84 2.75 2.99", "W 1.47 -2.97 2.99"]}, "warnings_in_any_run_including_those_set_aside": {"cutoff_below_recommended": "The cutoff of 420 eV is below the recommended 700 eV.", "neb_end_point": "The first end point has a residual force of 0.0639 eV/Å, so the barrier from this end point is underestimated.", "lost_moment": "An atom or the cell lost its initial magnetic moment.", "barrier_in_doubt": "The path is highest at an end point, so it has no barrier, to the accuracy of force_tolerance.", "no_starting_moments": "The calculation may have missed a lower-energy magnetic state."}, "run_times": ["a first look at one charge, with several r²SCAN relaxations side by side, in our DFT code (73 atoms): 309 s on 16 vCPUs (AMD EPYC).", "a stretch of the search, which is many r²SCAN relaxations and elastic bands, in our DFT code (73 atoms): 5,916 s on 16 vCPUs (AMD EPYC).", "r²SCAN single point, in our DFT code, 2 runs (73 atoms): 33 to 44 s each on 16 vCPUs (AMD EPYC).", "a stretch of the search, which is many r²SCAN relaxations and elastic bands, in our DFT code (193 atoms): 2,287 s on 32 vCPUs (AMD EPYC).", "r²SCAN single point, at the higher cutoff and on the finer mesh, in our DFT code, 2 runs (193 atoms): 533 to 606 s each on 16 vCPUs (AMD EPYC).", "relaxations in r²SCAN and then in HSE06, in our DFT code (73 atoms): 327 s on 16 vCPUs (AMD EPYC).", "elastic bands in r²SCAN and then in HSE06, with their ends' relaxations, in our DFT code (73 atoms): 819 s on 16 vCPUs (AMD EPYC).", "HSE06 single point, in our DFT code (73 atoms): 304 s on 16 vCPUs (AMD EPYC).", "r²SCAN single points that test a closed shell against spin-polarised states, in our DFT code (193 atoms): 613 s on 32 vCPUs (AMD EPYC).", "r²SCAN and HSE06 single points that test a closed shell against spin-polarised states, in our DFT code, 2 runs (73 atoms): 1,783 to 1,884 s each on 16 vCPUs (AMD EPYC)."]}